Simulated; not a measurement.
{"formula": "LiLa2IrO6", "space_group": "P2_1/c", "property": "relaxed structure and formation energy", "method": {"name": "r²SCAN", "program": "Our DFT code, and our DFT code for spin–orbit coupling, in r²SCAN's locally collinear form", "known_error": "On oxides and halides in our tests, it missed measured formation enthalpies by 0.07 eV per atom and volumes by 1% on average. Its competing phases and elements may have used one too. Put on one zero, their energies agreed within 0.13 meV per atom in nine of ten, but about one magnetic run in fifty ended in another state."}, "notes": ["A learned potential took the relaxation's first steps, and DFT finished it. No distortion of lower symmetry was looked for, except any that an order of spins or orbitals brings, so the crystal may be unstable against one.", "The values with spin–orbit coupling rest on a further run, with no atom moved and the spins started along c. All the others leave it out. In our tests on six compounds, our DFT code and VASP differed by 0.01 eV per atom on average in the coupling's effect on the formation energy.", "The hull is built from a list of measured and predicted phases of these elements, in the same method. Most of those were relaxed by a learned potential and then loosely by DFT, which in a few left the potential's cell as it was.", "In our tests the cohesive energies of 22 transition metals missed by 0.4 eV per atom on average, and a compound carries its elements' errors in proportion.", "A label such as O1 counts that element's sites, in the structure's order.", "The formation energy is relative to bcc Li, double hcp La, fcc Ir and O₂ molecules.", "Our list of phases has no other structure of this formula, so none was compared.", "Its gap is called direct or indirect in the zone of the magnetic cell, which is twice as large as the crystal's primitive cell and folds its bands.", "The magnetic orders were compared without spin–orbit coupling, which is strong on Ir, and can change which is lowest.", "r²SCAN can choose the wrong magnetic order, or give one to a crystal that really has none."], "caution": "Some of these results are doubtful; see the notes after them.", "structure": {"cell": {"a": 5.528, "b": 5.627, "c": 9.566, "beta": 124.04}, "sites": [["Li", "2a", 0, 0, 0], ["La", "4e", 0.2366, 0.0505, 0.7456], ["Ir", "2d", 0.5, 0, 0.5], ["O", "4e", 0.1663, 0.1993, 0.4558], ["O", "4e", 0.2679, 0.7203, 0.4592], ["O", "4e", 0.3325, 0.0171, 0.2541]], "relaxed_in": "r²SCAN", "before_relaxation": {"source": "a measured one from the Crystallography Open Database", "space_group": "P2_1/c", "cell": {"a": 5.554, "b": 5.635, "c": 9.604, "beta": 125.15}, "sites": [["Li", "2a", 0, 0, 0], ["La", "4e", 0.2399, 0.0456, 0.7492], ["Ir", "2d", 0.5, 0, 0.5], ["O", "4e", 0.177, 0.2016, 0.4597], ["O", "4e", 0.2592, 0.7169, 0.4581], ["O", "4e", 0.3324, 0.0164, 0.2557]]}}, "values": {"formation_energy_eV_per_atom": -2.581, "energy_above_hull_meV_per_atom": 0, "cohesive_energy_eV_per_atom": 5.94, "band_gap_eV": 0.39, "gap_is_direct": false, "least_direct_gap_eV": 0.41, "density_g_per_cm3": 7.72, "volume_Å3_per_atom": 12.33, "magnetic_order": "antiferromagnetic", "kind_of_order_is_decided_in_this_method": true, "net_moment_μB_per_formula_unit": 0.0, "formation_energy_with_spin_orbit_eV_per_atom": -2.596, "band_gap_with_spin_orbit_eV": 0.43, "dimensions_of_bonding": 3, "is_polar": false, "nearest_neighbours_Å": {"Ir–O": 1.93, "Li–O": 2.07, "La–O": 2.41}, "neighbours": {"Li": "6 O (2 at 2.07, 2 at 2.08 and 2 at 2.13 Å) [LiO₆ octahedron]", "La": "8 O at 2.41 to 2.78 Å [2 more O at 3.17 to 3.23 Å]", "Ir": "6 O (2 at 1.93 and 4 at 1.99 Å) [IrO₆ octahedron]", "O1": "1 Ir at 1.99 Å, 1 Li at 2.08 Å and 3 La (1 at 2.42, 1 at 2.66 and 1 at 2.71 Å)", "O2": "1 Ir at 1.93 Å, 1 Li at 2.13 Å and 3 La (1 at 2.48, 1 at 2.68 and 1 at 2.78 Å)", "O3": "1 Ir at 1.99 Å, 1 Li at 2.07 Å and 2 La at 2.41 and 2.48 Å"}, "shortest_distances_of_other_pairs_Å": {"Li–La": 3.19, "La–Ir": 3.24, "La–La": 3.87, "Li–Ir": 3.94}, "lowest_mixture_of_other_formulas": [{"formula": "La5Ir2O12", "space_group": "C2/m", "share_of_atoms": 0.475, "formation_energy_eV_per_atom": -2.809, "structure_is_from": "Alexandria"}, {"formula": "La3IrO7", "space_group": "Cmcm", "share_of_atoms": 0.275, "formation_energy_eV_per_atom": -2.859, "structure_is_from": "the Materials Project"}, {"formula": "Li4IrO5", "space_group": "P-1", "share_of_atoms": 0.25, "formation_energy_eV_per_atom": -1.69, "structure_is_by_analogy": true}], "energy_above_that_mixture_meV_per_atom": -38}, "measured": ["Measured at an unlisted temperature: a = 5.554 Å, b = 5.635 Å, c = 9.604 Å and β = 125.15° (Journal of Solid State Chemistry 178, 200, 2005; COD 1535696). The relaxed volume is 0.3% larger. In the measured cell, the relaxed fractional coordinates put every atom within 0.05 Å of its measured place.", "Measured: volume 12.29 Å³/atom (diffraction)."], "notes_on_the_results": {"notes": ["Through its 6 O, Li shares faces with 2 La, edges with 4 La, and corners with 2 La and 6 Ir. Through its 8 O, La shares faces with 1 Li and 1 Ir, edges with 2 Li, 4 La and 2 Ir, and corners with 1 Li, 6 La and 1 Ir. Through its 6 O, Ir shares faces with 2 La, edges with 4 La, and corners with 6 Li and 2 La.", "The relaxed crystal is itself among the listed phases, one from the Materials Project, and the Materials Project or the COD lists a sample in its space group.", "Spin–orbit coupling changes the gap by at most a third, and on average narrows the direct gaps by under a third of the least one, so the bands are taken not to be inverted by it.", "Without a U, the gap in r²SCAN of a compound with moments on an open d shell can be several times too narrow.", "By the formula's charges, its Ir has four 5d electrons, and in an octahedron spin–orbit coupling usually leaves such an ion with no moment (J = 0). So the real crystal may well have no moments on Ir, and no order of them. In our tests K₂OsBr₆ and Ba₂YIrO₆ kept their moments even with the coupling, though both are really non-magnetic (Warzanowski et al., doi:10.1103/PhysRevB.108.125120, 2023; and Hammerath et al., arXiv:1707.06027, 2017).", "The two runs' gaps are 0.43 eV with the coupling and 0.40 eV without it. The gap with the coupling is given as it stands, so its difference from the ground state's own gap includes the change of PAW data. With the coupling, single spins ended up to 28° from their starting order and axis, so its changes include that.", "With spin–orbit coupling, Ir's spin density can point many ways within each atom, and r²SCAN has no unique form for that. The run with it takes the locally collinear form, which follows the spin's direction at each point. The gap and Ir's spin can depend strongly on that choice, and on the code. The projected form, which is our DFT code's default and takes only the spin along one axis, tends to give narrower gaps, and the multicollinear form wider ones. None is known to be the most accurate. We haven't tested this form's energies or densities of states against another code."]}, "run_times": {"relaxation_and_ground_state": ["Our DFT code, r²SCAN single point, 2 runs (20 atoms): 15 s (72 k-points, light settings) and 16 s (36 k-points, spin-polarised) on 4 vCPUs (AMD EPYC).", "Our DFT code, r²SCAN single point, 16 runs (spin-polarised): from 8 s (20 atoms, 90 k-points, light settings) to 70 s (40 atoms, 96 k-points) on 16 vCPUs (AMD EPYC), summing to 6.4 min.", "Our DFT code, r²SCAN relaxation, 3 runs (spin-polarised): from 39 s (40 atoms, 36 k-points, 8 steps) to 83 s (40 atoms, 54 k-points, 9 steps) on 16 vCPUs (AMD EPYC), summing to 2.8 min.", "Our DFT code, r²SCAN single point with band energies, 3 runs (40 atoms, 96 k-points, spin-polarised): from 92 s (bands at 17 k-points) to 3.5 min (bands at 99 k-points) on 16 vCPUs (AMD EPYC), summing to 7.2 min.", "Our DFT code, r²SCAN single point with band energies (40 atoms, 36 k-points, bands at 13 k-points, spin-polarised): 54 s on 16 vCPUs (Intel Xeon).", "Our DFT code, r²SCAN+SOC single point with band energies (40 atoms, 36 k-points, bands at 13 k-points, with a search for the band edges over many further k-points): 4.2 min on 16 vCPUs (AMD EPYC).", "Together these used 5.8 vCPU-hours."]}}